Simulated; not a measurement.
{"formula": "CrHfN", "space_group": "P4/nmm", "property": "orbital make-up of the electronic states", "method": {"name": "r²SCAN, with Löwdin's projections of the states", "program": "our DFT code", "known_error": "In our tests on 61 crystals, our DFT code and VASP agreed within 0.05 eV on a centre and 1 point on a share nine times in ten, but another choice of orbitals often changes a share by 10 to 60% of itself, and typically moves a centre by 0.1 eV, or by 0.3 for an early metal's d and 0.7 for a metal's p."}, "notes": ["Our DFT code projects the states on free atoms' orbitals, made orthogonal by Löwdin's method, and our own script averages over energy, so counts and shares are approximate.", "A shell's centre is the mean energy of the middle 80% of its filled states, over all its element's atoms, and its marks are the means around their 10% and 90% points. Its count includes its share of the bonds, so a formally empty shell has one too.", "What a shell has below the lowest energy that is counted, as in the 2s bands of N, O and F, is left out, so its count can be short.", "Energies are from the Fermi level, and states are counted down to −12 eV. A shell may have gaps between its marks, so its centre is a mean and needn't be a level. Weight in a distant band can pull a mark far out, and the centre too.", "Densities of states are of both spins, and are converged to about 5%, except beside narrow peaks and in dips. Those at the Fermi level are averaged over about 0.1 eV, so beside a steep edge they take in its tail.", "The rest of the states lies in shells that aren't named, such as most elements' outer s, or in no orbital, as between the atoms. Most metals' empty p shells aren't projected on, so their neighbours' counts and shares take in part of that weight.", "These states are calculated without spin–orbit coupling, which would split Hf 5d.", "The remaining notes are on the crystal's structure and ground state.", "r²SCAN can give a metal moments that are too large, or that the real one lacks, and can choose the wrong order.", "r²SCAN puts the magnetic metals Cr, Fe and Co too low in energy beside many of their compounds, so this crystal's energy above the hull may be too high."], "values": {"filled_shells": {"Cr 3d": {"electrons_per_atom": 5.0, "centre_eV": -2.53, "lower_mark_eV": -4.2, "upper_mark_eV": -1.3}, "Hf 5d": {"electrons_per_atom": 2.5, "centre_eV": -4.23, "lower_mark_eV": -7.1, "upper_mark_eV": -0.9}, "N 2p": {"electrons_per_atom": 4.1, "centre_eV": -5.58, "lower_mark_eV": -7.3, "upper_mark_eV": -3.2}}, "states_at_the_fermi_level_per_eV_per_atom": 0.45, "mean_states_per_eV_per_atom_in_ranges_from_the_fermi_level": {"−1.5 to 0 eV": 0.23, "−0.3 to 0 eV": 0.36, "0 to 0.3 eV": 0.52, "0 to 1.5 eV": 0.66}, "shares_at_the_fermi_level_percent": {"Cr 3d": 59, "Hf 5d": 28, "N 2p": 9, "the rest": 4}, "states_at_the_fermi_level_per_eV_per_atom_of_its_element": {"Cr 3d": 0.79, "Hf 5d": 0.38, "N 2p": 0.11}}, "structure": {"origin_choice": 2, "cell": {"a": 3.132, "c": 7.457}, "sites": [["Cr", "2c", 0.25, 0.25, 0.0814], ["Hf", "2c", 0.25, 0.25, 0.6646], ["N", "2c", 0.25, 0.25, 0.3613]], "relaxed_in": "r²SCAN", "starting_structure": "a calculated one from the Alexandria database"}, "ground_state": {"method": "r²SCAN", "program": "our DFT code", "energy_above_hull_meV_per_atom": 68, "magnetic_order": "antiferromagnetic"}, "notes_on_the_results": {"notes": ["Within 1.5 eV of the Fermi level the density of states, per eV and atom and averaged over about 0.1 eV, is highest (0.85) at the upper end of that range. Within 1.5 eV of the Fermi level it is lowest (0.14) at −0.60 eV."]}, "run_times": {"this_property": ["Our DFT code, r²SCAN single point with density of states (12 atoms, 363 k-points, 2,205-point k-mesh for the density of states, spin-polarised): 43 s on 16 vCPUs (AMD EPYC)."]}}